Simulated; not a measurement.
{"formula": "Ba3InS4Cl", "space_group": "I4/mcm", "property": "large polarons", "method": {"name": "r²SCAN+rVV10, by Fröhlich's model and Feynman's solution of it, from the band masses, the Born charges and the vibrations at Γ, with the response to a field in r²SCAN", "program": "dft", "known_error": "In our tests on six simple semiconductors and halides, the electrons' coupling lay within 20% of the value that follows from measurements in five (listed by Devreese, arXiv:cond-mat/0004497) and was half of it in CuCl (whose measured phonon we took from memory), and holes, edges of d or f bands and compounds of Pb, Bi or Po weren't tested."}, "notes": ["Spin–orbit coupling is left out. Where an edge is made of the levels of In, other than s levels, it can change that carrier's mass severalfold, and the other values change with the mass.", "Masses are in electron masses, at the polar phonons' energy from each band edge, and α is the Fröhlich coupling. The model leaves out short-range forces, which can trap a carrier whatever its α.", "Here k is in the reciprocal vectors of the cell that is given.", "The remaining notes are on the crystal's structure and ground state.", "The gap in r²SCAN+rVV10 is typically 20 to 30% too narrow, by our tests."], "structure": {"cell": {"a": 8.335, "c": 14.435}, "sites": [["Ba", "4a", 0, 0, 0.25], ["Ba", "8h", 0.1533, 0.6533, 0], ["In", "4b", 0, 0.5, 0.25], ["S", "16l", 0.1597, 0.6597, 0.3574], ["Cl", "4c", 0, 0, 0]], "relaxed_in": "r²SCAN+rVV10", "starting_structure": "a measured one from the Crystallography Open Database"}, "values": {"electron_frohlich_coupling": 2.66, "electron_polaron_binding_meV": 67, "electron_polaron_mass_m_e": 0.86, "hole_frohlich_coupling": 3.29, "hole_polaron_binding_meV": 84, "hole_polaron_mass_m_e": 1.8, "mean_longitudinal_polar_phonon_meV": 24}, "ground_state": {"method": "r²SCAN+rVV10", "program": "dft", "energy_above_hull_meV_per_atom": 0, "magnetic_order": "none"}, "notes_on_the_results": {"notes": ["ε∞ is 4.71 and ε₀ is 16.9, and 1/ε∞ − 1/ε₀, as a mean over directions, is 0.153. The longitudinal polar modes that screen most lie between 8 and 46 meV. One mean stands for them only roughly.", "Electrons, at the zone-boundary point k = (0, 0, 1): the conductivity mass is 0.50, and α uses ⟨√m⟩² = 0.50. Summed over the polar modes, α is 2.66, and with a mean phonon of 24 meV the length √(ħ/2mω) is 17.7 Å. The polaron is bound by 66.7 meV, and its mass is 0.86.", "Holes, at Γ: the conductivity mass is 0.66, and α uses ⟨√m⟩² = 0.79. Summed over the polar modes, α is 3.29, and with a mean phonon of 24 meV the length √(ħ/2mω) is 14.1 Å. The polaron is bound by 84.3 meV, and its mass is 1.8. With the band's anisotropy, the coupling is taken to add to the polaron's mass as α = 4.25 would in a round band. By direction and band, the masses run from about 0.29 to 1.5 or more, so one mass stands for them only roughly. Another valley at a point near k = (0.05, 0.05, 1), 0.11 eV further from the gap, is left out."]}, "run_times": {"this_property": ["r²SCAN+rVV10 finite-difference Γ-point phonons with their ground state (18 atoms, 16 k-points): 51 s on 16 vCPUs (Intel Xeon).", "r²SCAN DFPT permittivity and Born charges with their ground state (18 atoms, 16 k-points, further k-points of its own for the field's response): 18 s on 16 vCPUs (Intel Xeon).", "r²SCAN+rVV10 single point with band energies, 2 runs (18 atoms, 16 k-points, bands at 49 k-points): 13 to 16 s each on 16 vCPUs (Intel Xeon).", "r²SCAN+rVV10 single point with band energies (18 atoms, 16 k-points, bands at 11 k-points): 10 s on 4 vCPUs (Intel Xeon).", "r²SCAN+rVV10 single point with band energies, 2 runs (18 atoms, 16 k-points): 6 s (bands at 26 k-points) and 11 s (bands at 25 k-points) on 16 vCPUs (AMD EPYC).", "Together these used 31 vCPU-minutes."]}}